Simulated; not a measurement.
{"film": "amorphous InGaZnO₄ of low density (5.53 g/cm³)", "defect": "an oxygen vacancy", "method": "Plane-wave PAW DFT in VASP 6.6.1, with the potentials In_d, Ga_d_GW, Zn, O and H, at 450 eV, in a periodic amorphous cell of about 72 metal atoms, made self-consistent at the one k-point (¼, ¼, ¼). Each run begins with a rough one in PBEsol, which in a charged cell gives a BRMIX warning, as it starts from neutral atoms. Every run is a single point at a structure that r²SCAN relaxed in our DFT code, in a cell that a learned potential had quenched. A defect's structure is a minimum from a search about one site. It needn't be the lowest there, nor its charge the stable one. The cell has one defect for about 100 O, and a uniform background cancels any charge. Its O are matched to the perfect film's by the least movement, which also names any vacant site, and a distance from the defect is from the nearest of that site and its H. The O K edge is the absorption of X-rays by one O's 1s electron, in the dipole approximation, as the mean of three polarisations. The cell is made self-consistent, without spin, with a whole 1s electron or half of one taken from that O and from the cell, in the meta-GGA r²SCAN or LAK. With that density held, the empty levels are found at four special k-points. A line's energy is its level, plus the cost in total energy of the whole hole in the same functional, plus one constant for each method, which puts crystalline ZnO's highest peak at 537.6 eV, the median of seven published spectra, which span 1.1 eV. Lines are Gaussians, 1 eV wide at half height, and there are no vibrations or excitations of a second electron. Everything is for 528 to 548 eV. The edge is where the cross-section first reaches 0.25 Mb, the mean energy is weighted by it, and a peak is a maximum that stands out by 3% of the highest. An initial-state shift is the depth of r²SCAN's 1s level with no hole, less the mean in the perfect cell. For that, the levels of the half of the atoms that lie furthest from the defect are aligned with the perfect cell's. The O is the hydroxyl's, or at a vacancy the one within 4 Å whose level the vacancy changes most, up or down. It's compared with the O at the same site of the perfect film. A film's spectrum would be the mean over all its O. In, Ga and Zn count as bonded to O within 2.65, 2.35 and 2.5 Å, and to H within 2.45, 2.2 and 2.25, and H to O within 1.3.", "film's_making": "The film is modelled by 8 cubic, periodic and stoichiometric cells of 168 atoms, with no surface and no hydrogen of their own. A learned potential cooled each from a melt, at 10 K/ps from 1,900 to 700 K, in a swollen box that it then released, which left it less dense, with wider voids. r²SCAN relaxed the cells to zero pressure, though a cube keeps a shear stress of about 1 GPa, and aged them: it put a vacancy (neutral, and +2) or a proton at each O, or a hydride beside each metal atom, relaxed, undid that and relaxed again, and kept any form that was over 0.04 eV lower with no O–O or metal–metal bond. A wider search can still find lower ones. A sputtered or ALD film isn't made so, and its structure may differ.", "known_errors": "At three sites in r²SCAN with a whole hole, a 3×3×3 mesh in place of the four k-points changed the cross-section by 1% on average, and moved the edge and peaks by at most 0.1 eV, though a faint peak can come or go. No larger cell was tried, and no second code has repeated a spectrum.", "lab_check": "Six measured peaks of crystalline β-Ga₂O₃, In₂O₃ and Mg(OH)₂ were compared with our nearest ones. On the scale that we had fixed beforehand, from the highest peaks of ZnO and MgO, r²SCAN's with a whole hole were 1.0 eV off on average, or 30% of the peaks' spacing, which misses our bar of 15%. That matched different peaks of MgO, so after seeing the spectra we set the scale here on ZnO alone. On it the miss is 0.5 eV (15%) with a whole hole in either functional, which is no fresh test. Half a hole does as well on the oxides, but gives no separate first peak in the hydroxide. The heights weren't checked, and we found no measured spectrum of a film like these or of a defect.", "series": "O K edges: oxygen vacancies in amorphous InGaZnO₄ of low density (5.53 g/cm³)", "cell": {"name": "cell 8, site 127", "atoms_with_no_defect": "In24 Ga24 Zn24 O96", "side_Å": 13.19, "film's_density_g/cm³": 5.53}, "charge": "0", "metals_about_the_vacant_site_in_the_perfect_film": "In4", "atoms_within_4_Å_of_the_defect_or_described_below,_by_their_numbers_in_this_cell,_xyz_in_Å": "the vacant site: 0.00 0.00 0.00; In 19: 1.52 -0.85 -1.04; In 13: 1.48 0.89 1.11; In 8: -1.80 0.54 -1.64; In 23: -1.69 -0.50 1.81; O 91: 0.03 1.20 -2.38; O 120: -2.63 -0.52 -0.07; O 147: 0.07 0.60 2.72; O 83: -0.56 -2.30 1.89; O 157: 1.85 2.48 -0.46; O 126: 0.53 -2.00 -2.44; O 82: 3.16 -0.48 0.67; O 164: -2.22 1.54 1.93; Ga 32: 0.63 2.91 -1.80; O 108: 1.84 -2.99 -0.27; O 163: -1.57 -3.43 -0.67; O 79: 3.26 -0.13 -2.04; O 156: -2.23 -1.01 -2.97; In 7: 1.38 -3.16 1.89", "about_this_form": ["In r²SCAN this form's highest filled level lies 0.3 to 0.7 eV under the conduction edge. "], "O": "atom 91", "is": "the most changed O within 4 Å", "neighbours_(and_how_many_O_each_metal_has)": "Ga at 1.90 Å (4 O), Zn at 1.96 Å (5 O), In at 2.07 Å (4 O)", "from_the_defect_Å": 2.66, "in_the_perfect_film": "Ga at 1.86 Å (4 O), Zn at 1.91 Å (4 O), In at 2.10 Å (5 O)", "moved_from_there_Å": 0.12, "initial-state_shift_in_r²SCAN_eV": 0.53, "of_which_the_change_from_the_perfect_film_eV": 0.49, "absorption_in_the_perfect_film": {"cross-section_in_Mb_at_every_0.5_eV_from_528_eV": {"r²SCAN, whole hole": "0.00 0.00 0.00 0.00 0.00 0.00 0.02 0.07 0.20 0.37 0.56 0.80 0.99 1.07 0.92 0.80 0.84 0.92 0.94 0.88 0.75 0.64 0.64 0.62 0.56 0.53 0.49 0.41 0.34 0.34 0.37 0.36 0.34 0.34 0.34 0.34 0.32 0.31 0.32 0.35 0.36", "r²SCAN, half a hole": "0.00 0.00 0.00 0.00 0.00 0.02 0.06 0.14 0.23 0.34 0.49 0.69 0.89 0.93 0.85 0.83 0.91 1.05 1.14 1.10 0.92 0.85 0.87 0.82 0.79 0.79 0.67 0.50 0.43 0.44 0.45 0.42 0.42 0.42 0.41 0.38 0.36 0.36 0.37 0.39 0.37", "LAK, whole hole": "0.00 0.00 0.00 0.00 0.00 0.00 0.02 0.09 0.22 0.37 0.56 0.80 1.01 1.07 0.89 0.79 0.81 0.87 0.89 0.84 0.71 0.60 0.60 0.59 0.53 0.51 0.47 0.39 0.34 0.35 0.37 0.35 0.33 0.34 0.34 0.34 0.31 0.30 0.32 0.34 0.36"}, "peaks_in_eV_(and_Mb)": {"r²SCAN, whole hole": "534.4 (1.07), 536.8 (0.94), 543.2 (0.37)", "r²SCAN, half a hole": "534.3 (0.94), 537.1 (1.15)", "LAK, whole hole": "534.3 (1.08), 536.9 (0.89)"}, "edge_eV": {"r²SCAN, whole hole": 532.15, "r²SCAN, half a hole": 532.11, "LAK, whole hole": 532.1}, "mean_energy_eV": {"r²SCAN, whole hole": 538.51, "r²SCAN, half a hole": 538.83, "LAK, whole hole": 538.48}}, "absorption_with_the_defect": {"cross-section_in_Mb_at_every_0.5_eV_from_528_eV": {"r²SCAN, whole hole": "0.00 0.00 0.00 0.00 0.00 0.01 0.08 0.26 0.42 0.45 0.49 0.63 0.84 1.14 1.17 0.91 0.75 0.77 0.87 0.86 0.77 0.65 0.59 0.55 0.49 0.46 0.45 0.40 0.33 0.29 0.29 0.31 0.31 0.30 0.30 0.33 0.37 0.39 0.38 0.36 0.34", "r²SCAN, half a hole": "0.00 0.00 0.00 0.00 0.00 0.04 0.17 0.35 0.44 0.43 0.48 0.57 0.82 1.12 1.12 0.93 0.84 0.94 1.08 1.09 0.97 0.84 0.83 0.76 0.67 0.66 0.61 0.49 0.39 0.37 0.39 0.38 0.36 0.35 0.36 0.39 0.42 0.43 0.40 0.36 0.37", "LAK, whole hole": "0.00 0.00 0.00 0.00 0.00 0.02 0.11 0.29 0.40 0.43 0.50 0.64 0.89 1.15 1.08 0.84 0.73 0.75 0.83 0.82 0.73 0.62 0.57 0.52 0.46 0.44 0.43 0.38 0.32 0.29 0.29 0.30 0.30 0.30 0.31 0.35 0.38 0.38 0.37 0.34 0.34"}, "peaks_in_eV_(and_Mb)": {"r²SCAN, whole hole": "534.8 (1.21), 537.2 (0.88), 546.4 (0.39)", "r²SCAN, half a hole": "534.7 (1.16), 537.3 (1.10), 546.4 (0.43)", "LAK, whole hole": "534.6 (1.17), 537.2 (0.84), 546.1 (0.38)"}, "edge_eV": {"r²SCAN, whole hole": 531.47, "r²SCAN, half a hole": 531.22, "LAK, whole hole": 531.38}, "mean_energy_eV": {"r²SCAN, whole hole": 538.33, "r²SCAN, half a hole": 538.51, "LAK, whole hole": 538.3}}, "change_from_the_perfect_film_eV": {"edge": {"r²SCAN, whole hole": -0.68, "r²SCAN, half a hole": -0.88, "LAK, whole hole": -0.72}, "mean energy": {"r²SCAN, whole hole": -0.18, "r²SCAN, half a hole": -0.32, "LAK, whole hole": -0.18}}, "run_times": ["r²SCAN ground state, with core levels and field gradients, in VASP, 2 runs (167 to 168 atoms): 768 to 925 s each on 16 vCPUs (AMD EPYC).", "r²SCAN single point with a core hole, and its absorption at that density, in VASP, 2 runs (167 to 168 atoms): 2,201 to 2,746 s each on 16 vCPUs (AMD EPYC).", "r²SCAN single point with half a core hole, and its absorption at that density, in VASP, 2 runs (167 to 168 atoms): 1,489 to 2,450 s each on 16 vCPUs (AMD EPYC, Intel Xeon).", "LAK single point with a core hole, and its absorption at that density, in VASP, 2 runs (167 to 168 atoms): 2,535 to 2,950 s each on 16 vCPUs (AMD EPYC).", "LAK ground state, with core levels and field gradients, in VASP, 2 runs (167 to 168 atoms): 989 to 1,311 s each on 16 vCPUs (AMD EPYC, Intel Xeon)."]}